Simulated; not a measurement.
{"formula": "CuCoGaO4", "space_group": "Imma", "property": "lattice thermal conductivity", "of": {"temperature_K": 300}, "method": {"name": "the phonons' Boltzmann equation with three-phonon, four-phonon and isotope scattering but none by spins, and wave-like tunnelling between branches, on forces from r²SCAN+U", "program": "The DFT code, phono3py 4.13 and FourPhonon 1.3, with our own scripts for the force constants", "known_error": "In our test of r²SCAN near 300 K on 44 crystals that are bonded in three dimensions, it lay typically 13% above single crystals' measured values and 50% above polycrystals', and one in ten was off by a factor of 2. None of those was a metal or a magnet, or held hydrogen."}, "notes": ["The conductivity is a mean over directions, for the perfect lattice as it is at 0 K, whether or not that survives to this temperature.", "The forces are those of the antiferromagnetic state that was calculated, at 0 K. Heat that the spins carry is left out, and so is their scattering of phonons. That scattering would lower the lattice's part, above all where the spins are disordered. In our test at 300 K, MnF₂, MnO and MnTe, and NiO and Fe₂O₃ with a U, came out at 0.7 to 1.4 times their measured conductivities, but Cr₂O₃ at 3.4 times.", "The strongest bonds set the cubic forces' share, which says little of a loosely held atom.", "The carriers' medians are weighted by the heat that each mode carries, and that of the free path needn't be the product of the other two. These medians follow whichever modes still carry the heat, so more scattering can raise them.", "Branches are counted from the lowest at each wavevector.", "The phonons' mesh has 490 wavevectors, and a listed mode's share of the heat is that of all its equivalent wavevectors together. The modes nearest Γ also stand for the longer waves that the mesh misses, so their shares, and those of the lowest frequencies, depend on the mesh.", "Tunnelling between branches is in the conductivity, and is left out of the shares of the heat and of the medians.", "The grains' walls are taken to scatter every phonon. The values by axis within one grain include tunnelling.", "The crystal is taken as perfectly ordered, and any mixing of its elements on one kind of site, as in a solid solution, would usually lower the conductivity, and greatly if their masses differ widely.", "An element's sites are numbered in the order in which the structure lists them.", "The heat capacity and the diffusivity too are the vibrations' alone.", "Wavevectors q are in the reciprocal axes of the conventional cell.", "The remaining notes are on the crystal's structure and ground state.", "r²SCAN binds monovalent Cu in oxides too weakly against divalent Cu and the metal, by about 0.1 eV for each Cu atom in our test against measurement. So it makes Cu₂O unstable against CuO and Cu, though the real one is stable.", "r²SCAN+U can choose the wrong magnetic order, or give one to a crystal that really has none."], "caution": "Some of these results are doubtful; see the notes after them.", "values": {"conductivity_W_per_m_K": 30, "conductivity_by_axis_W_per_m_K": {"a": 30, "b": 29, "c": 30}, "isotopically_pure_conductivity_W_per_m_K": 30, "conductivity_in_100_nm_grains_W_per_m_K": 12, "conductivity_by_axis_within_one_100_nm_grain_W_per_m_K": {"a": 12, "b": 12, "c": 11}, "frequency_below_which_heat_is_carried_in_100_nm_grains_cm-1": {"50%": 103, "90%": 252}, "percent_of_heat_by_the_lowest_three_branches_in_100_nm_grains": 72, "lattice_thermal_diffusivity_mm2_per_s": 9.5, "isochoric_heat_capacity_MJ_per_m3_K": 3.1, "heat_carriers": {"median_free_path_nm": 170, "median_speed_km_per_s": 3.8, "median_lifetime_ps": 41, "percent_of_heat_capacity_that_carries_half_the_heat": 0.62}, "frequency_below_which_heat_is_carried_cm-1": {"50%": 71, "90%": 163}, "percent_of_heat_by_frequency_cm-1": {"0 to 50": 27, "50 to 75": 28, "75 to 100": 18, "100 to 125": 10, "125 to 150": 5, "150 to 175": 2, "175 to 200": 1, "200 to 225": 2, "225 to 250": 1, "over 250": 4}, "percent_of_heat_by_branch": {"1": 26, "2": 36, "3": 27, "4": 1, "5": 1, "6": 1, "7 to 42": 9}, "modes_that_carry_the_most_heat": [{"branch": 3, "at": "q = (1/7, 0, 0)", "equivalent_wavevectors": 2, "frequency_cm-1": 57, "speed_km_per_s": 6.8, "lifetime_ps": 100, "percent_of_heat": 3.7}, {"branch": 2, "at": "q = (1/7, 0, 0)", "equivalent_wavevectors": 2, "frequency_cm-1": 33, "speed_km_per_s": 4.0, "lifetime_ps": 280, "percent_of_heat": 3.4}, {"branch": 3, "at": "q = (0, 1/7, 0)", "equivalent_wavevectors": 2, "frequency_cm-1": 59, "speed_km_per_s": 7.1, "lifetime_ps": 84, "percent_of_heat": 3.1}, {"branch": 2, "at": "q = (0, 0, 1/5)", "equivalent_wavevectors": 2, "frequency_cm-1": 32, "speed_km_per_s": 4.0, "lifetime_ps": 250, "percent_of_heat": 3.0}, {"branch": 1, "at": "q = (0, 0, 1/5)", "equivalent_wavevectors": 2, "frequency_cm-1": 32, "speed_km_per_s": 3.9, "lifetime_ps": 250, "percent_of_heat": 3.0}, {"branch": 3, "at": "q = (0, 0, 1/5)", "equivalent_wavevectors": 2, "frequency_cm-1": 54, "speed_km_per_s": 6.6, "lifetime_ps": 90, "percent_of_heat": 2.9}, {"branch": 2, "at": "q = (1/7, 1/7, 1/5)", "equivalent_wavevectors": 8, "frequency_cm-1": 56, "speed_km_per_s": 4.0, "lifetime_ps": 75, "percent_of_heat": 2.7}, {"branch": 3, "at": "q = (1/7, 0, 1/5)", "equivalent_wavevectors": 4, "frequency_cm-1": 82, "speed_km_per_s": 7.0, "lifetime_ps": 42, "percent_of_heat": 2.6}], "heat_capacity_weighted_anharmonic_linewidth_percent_of_frequency": 1.1, "cubic_forces_at_classical_thermal_displacements_percent_of_harmonic": 17, "four_phonon_percent_of_heat_carrying_phonons_scattering": 3, "tunnelling_percent_of_conductivity": 1}, "structure": {"cell": {"a": 5.872, "b": 5.873, "c": 8.314}, "sites": [["Cu", "4c", 0.25, 0.25, 0.25], ["Co", "4e", 0, 0.25, 0.6246], ["Ga", "4a", 0, 0, 0], ["O", "8h", 0, 0.0199, 0.2381], ["O", "8i", 0.2257, 0.25, 0.0102]], "relaxed_in": "r²SCAN+U (U = 2.3 eV on Co)", "starting_structure": "a calculated one from the Alexandria database"}, "ground_state": {"method": "r²SCAN+U", "program": "dft", "energy_above_hull_meV_per_atom": 27, "magnetic_order": "antiferromagnetic"}, "notes_on_the_results": {"notes": ["The force constants were fitted to the forces in 50 randomly displaced supercells, without the long-range forces of Born charges, which couldn't be calculated.", "The conductivity would be 3% higher without four-phonon scattering, and unchanged in the relaxation-time approximation.", "Our own correction for the longest sound waves, which phono3py's mesh samples poorly, gives 18% of the conductivity.", "By the fitted force constants, the lowest optical mode at Γ is 144 cm⁻¹, with 72% of its kinetic energy on Ga and 19% on Cu; and the lowest mode of the waves that double the cell, at q = (1/2, 0, 1/2), is 90 cm⁻¹, moving the atoms mostly along b, with 47% of its kinetic energy on Ga, 23% on O (15% on O2), 17% on Co and 14% on Cu. A mode can be low because its atoms are heavy, so these shares needn't show which atom is held most loosely.", "A separate calculation of its harmonic spectrum, by frozen waves, found no imaginary mode at its own wavevectors.", "The remaining notes are on the crystal's structure and ground state.", "One compound that might be among its lowest competing phases, Cu₅Co₁₉O₃₂ (structure by analogy, space group R3m, with 56 atoms in its primitive cell), went uncalculated, so the energy above the hull may be too low.", "The crystal has moments on Cu, which has no U, and in our tests on such compounds the gap in r²SCAN+U was typically a third of HSE06's."]}, "run_times": {"this_property": ["Drawing of randomly displaced supercells: 3 s on 4 vCPUs (Intel Xeon).", "r²SCAN+U single point, 54 runs (spin-polarised): from 1.7 min (84 atoms, 30 k-points) to 19 min (140 atoms, 36 k-points) on 16 vCPUs, summing to 6.5 h.", "PBEsol+U single point, 6 runs (28 atoms, 36 k-points, spin-polarised): 25 to 35 s each on 4 vCPUs (Intel Xeon), summing to 3.0 min.", "PBEsol+U single point (28 atoms, 288 k-points, spin-polarised): 58 s on 16 vCPUs (Intel Xeon).", "PBEsol+U search for the lowest filling of the orbitals (28 atoms, 8 k-points, spin-polarised, light settings): 3.5 min on 4 vCPUs (Intel Xeon).", "PBEsol+U relaxation, 2 runs (28 atoms, spin-polarised): 43 s (72 k-points, 13 steps) and 46 s (150 k-points, 2 steps) on 16 vCPUs (Intel Xeon).", "PBEsol+U single point with band energies, 2 runs (28 atoms, 288 k-points, spin-polarised): 44 s (bands at 14 k-points) and 1.8 min (bands at 171 k-points) on 16 vCPUs (Intel Xeon).", "phono3py and FourPhonon, phonon Boltzmann transport with three-phonon scattering and randomly sampled four-phonon processes, after a fit of force constants to given forces (14 atoms, 490 three-phonon q-points): 3.5 min on 16 vCPUs (AMD EPYC).", "Together these used 107 vCPU-hours."]}}